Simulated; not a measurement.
{"formula": "K3CeP2", "space_group": "Ibam", "property": "Bader charges", "method": {"name": "r²SCAN+rVV10, with Bader's analysis of the density", "program": "our DFT code", "known_error": "In our tests on over 100 crystals, our DFT code's and VASP's mean charges of an element differed by 0.01 e in the median, and by about 0.3 e at most, in perchlorates, where our DFT code's match a calculation with all the electrons."}, "notes": ["A Bader charge is not an oxidation state: in a salt it's usually smaller, and in an alloy it also counts how the atoms share the space.", "Our own script averages the atoms' charges, and gives any maximum of the density on a bond between two like atoms of a non-metal or metalloid to those atoms.", "The remaining notes are on the crystal's structure and ground state.", "r²SCAN leaves the 4f electron of trivalent Ce at the Fermi level, which can make an insulator a metal. A partly filled 4f shell has several states in r²SCAN, and a calculation can end in one that is up to 0.1 eV per atom above the lowest.", "In our tests on intermetallic compounds and pnictides of trivalent Ce, HSE06 narrowed the gap in over a third, and widened it in most others. So the gap in r²SCAN+rVV10 can be too wide as well as too narrow.", "r²SCAN+rVV10 can choose the wrong magnetic order, or give one to a crystal that really has none."], "values": {"mean_charges_e": {"K": 0.75, "Ce": 1.49, "P": -1.87}, "mean_basin_volumes_Å3": {"K": 26.9, "Ce": 24.9, "P": 54.8}}, "structure": {"cell": {"a": 7.757, "b": 15.077, "c": 7.392}, "sites": [["K", "4a", 0, 0, 0.25], ["K", "8j", 0.2112, 0.3053, 0], ["Ce", "4b", 0.5, 0, 0.25], ["P", "8j", 0.1995, 0.5996, 0]], "relaxed_in": "r²SCAN+rVV10", "starting_structure": "a calculated one from the Open Quantum Materials Database"}, "ground_state": {"method": "r²SCAN+rVV10", "program": "our DFT code", "energy_above_hull_meV_per_atom": 94, "magnetic_order": "antiferromagnetic"}, "run_times": {"this_property": ["Our DFT code, r²SCAN+rVV10 single point with Bader charges (12 atoms, 96 k-points, spin-polarised): 1.9 min on 16 vCPUs (Intel Xeon)."]}}